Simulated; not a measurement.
{"formula": "Gd1.75La0.25CuO4", "space_group": "I4/mmm", "property": "random alloy", "of": {"alloy": "(Gd1-xLax)2CuO4", "x": 0.125}, "method": {"name": "r²SCAN on a special quasirandom cell of 56 atoms, at 0 K and without the entropy of mixing; the gap is HSE06's without spin–orbit coupling, from that cell's highest filled level to its lowest empty one", "program": "The DFT code, and icet 4.0 for the arrangement", "known_error": "In our tests on nine magnetic oxides of copper, HSE06's gap was always wider than the measured one, by 1.4 eV on average."}, "notes": ["The gap is that of one small arrangement, whose outermost levels may lie on a few atoms, so it can differ in a larger cell.", "In our tests two codes' mixing energies differed by up to 1.3 meV per atom, which here would be 0.04 eV in the interaction parameter.", "Without a U, r²SCAN's gap in a compound with moments on an open d shell can be several times too narrow, or missing.", "HSE06 can hold up the moments of an open d shell, and open a false gap in a compound that is really a metal, or make a real gap far too wide.", "r²SCAN can choose the wrong magnetic order for an end member, or give one to a crystal that really has none.", "The cell holds only 2 La atoms, so it is a rough stand-in for a random alloy.", "The distances are means over each shared site's 4 nearest atoms.", "Our list of phases has no other structure of this formula, so none was compared."], "values": {"band_gap_eV": 2.56, "mixing_energy_meV_per_atom": 1.5, "interaction_parameter_eV_per_shared_site": 0.049, "formation_energy_eV_per_atom": -2.874, "net_spin_moment_μB_per_atom": 0.0, "mean_sizes_of_spin_moments_in_atomic_spheres_μB": {"Gd": 6.84, "Cu": 0.49}, "density_g_per_cm3": 7.95, "volume_Å3_per_atom": 13.06, "volume_above_vegards_law_percent": 0.8, "mean_nearest_neighbour_distances_Å": {"Gd–O": 2.28, "La–O": 2.36}}, "structure": {"cell": {"a": 3.897, "c": 12.038}, "sites": [[{"Gd": 0.875, "La": 0.125}, "4e", 0, 0, 0.3492], ["Cu", "2a", 0, 0, 0], ["O", "4c", 0, 0.5, 0], ["O", "4d", 0, 0.5, 0.25]], "relaxed_in": "r²SCAN", "starting_structure": "one between the relaxed Gd2CuO4 and La2CuO4, both begun in the structure of Gd2CuO4, which is a calculated one from the Materials Project"}, "ground_state": {"method": "r²SCAN", "program": "dft", "energy_above_hull_meV_per_atom": 4}, "notes_on_the_results": {"notes": ["By a learned potential, Gd2CuO4 would distort in this structure and gain 7 meV per atom. Its energy and volume leave that out, while the alloy's cell was free to distort, so the mixing energy may be too low, and the departure from Vegard's law may be the distortion's.", "The cell's spins were started in the antiferromagnetic order that was found for Gd2CuO4. No other start was tried, so a lower state may exist, and a real alloy's spins may be disordered. The mixing energy is taken from each end member's own lowest state, which for La2CuO4 is antiferromagnetic.", "The structure is the supercell's average, in Gd2CuO4's symmetry, and the atoms lie up to 0.25 Å from its sites. A learned potential took the relaxation's first steps, and DFT finished it.", "The formation energy is relative to ferromagnetic hcp Gd, double hcp La, fcc Cu and O₂ molecules."]}, "run_times": {"this_property": ["r²SCAN single point, 18 runs: from 5 s (7 atoms, 288 k-points, light settings) to 19 s (7 atoms, 972 k-points, spin-polarised) on 4 vCPUs (AMD EPYC), summing to 3.5 min.", "r²SCAN single point, 6 runs (spin-polarised): from 6 s (14 atoms, 144 k-points, light settings) to 5.7 min (56 atoms, 72 k-points) on 16 vCPUs (AMD EPYC), summing to 6.6 min.", "r²SCAN relaxation, 5 runs (spin-polarised): from 9 s (7 atoms, 400 k-points, 6 steps) to 3.4 min (56 atoms, 36 k-points, 6 steps) on 16 vCPUs (AMD EPYC), summing to 4.3 min.", "r²SCAN relaxation, 2 runs (7 atoms, 400 k-points): 12 s (4 steps) and 16 s (6 steps) on 4 vCPUs (AMD EPYC).", "r²SCAN single point with band energies, 8 runs (spin-polarised): from 12 s (14 atoms, 200 k-points, bands at 51 k-points) to 8.1 min (56 atoms, 72 k-points, bands at 75 k-points) on 16 vCPUs (AMD EPYC), summing to 24 min.", "The learned potential PET-MAD, first guess at the structure, which DFT may not use (7 atoms): 11 s on 4 vCPUs (Intel Xeon).", "The learned potential PET-OMat, relaxations of the shaken end members, with the choice of their supercell (56 atoms): 35 s on 4 vCPUs (Intel Xeon).", "icet and the learned potential PET-OMat, search for a special quasirandom structure, and its relaxation to start DFT from (56 atoms): 31 s on 4 vCPUs (Intel Xeon).", "HSE06 single point with band energies (56 atoms, 6 k-points, bands at 3 k-points, spin-polarised): 2.8 min on 32 vCPUs (AMD EPYC).", "Together these used 11 vCPU-hours.", "Its runs, timed or not, include those on its pure end members."]}}